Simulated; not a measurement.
{"title": "On fluorinated α-Al₂O₃(0001), with 10.2 F per nm², one Al atom takes 2 CF₃COO in exchange for the surface's halide", "sort": "ligand exchange", "process": "A model of a step in thermal atomic layer etching. Materials and reagents are varied systematically, so this pair needn't be a known or workable etch.", "surface": "fluorinated α-Al₂O₃(0001), with 10.2 F per nm². The reacting atom is one of the top Al atoms, chosen for its bonds to F. As prepared it has 2 O and 2 F as neighbours, of which 1 F is terminal. But the starting surface here is a rebuilt form that a search found, 0.97 eV below the prepared one in r²SCAN+rVV10, in which the Al atom has moved 5.5 Å and has 3 F and 3 O as neighbours.", "notation": "Each energy is that of its equation's right side less the left, so it's negative where energy is released. What isn't in square brackets is a gas.", "series": [{"series": "On fluorides and fluorinated surfaces, a metal atom takes 2 CF₃COO in exchange for the surface's halide", "what_changes": "the surface", "here": "fluorinated α-Al₂O₃(0001), with 10.2 F per nm²"}, {"series": "On fluorinated α-Al₂O₃(0001), with 10.2 F per nm², one Al atom takes 2 of an anionic ligand in exchange for the surface's halide", "what_changes": "the ligand", "here": "CF₃COO"}, {"series": "On fluorinated α-Al₂O₃(0001), with 10.2 F per nm², one Al atom takes one CF₃COO after another", "what_changes": "their number", "here": 2}], "method": {"slab": "The slab was cut from the bulk crystal, with 4 Al–O₃–Al layers, of which the lowest is held. Some of the top layer's O were each exchanged for two F, at places that were sought with the learned potential PET-MAD and ranked in r²SCAN+rVV10. Its back has the same ending, which is held too. For this record DFT relaxed all but the 42 held atoms of the slab's 154 (Al₅₆O₇₀F₂₈), in a periodic cell of 12.58 by 12.58 Å at 120° (1.37 nm²) that is 30 Å high.", "dft": "Plane-wave PAW DFT in our DFT code, with a cutoff of 570 eV (around which the plane waves fade out), the Γ point alone, Gaussian smearing of 0.02 eV and a dipole correction. Each gas is one molecule in a box, at the same cutoff. Structures were converged on r²SCAN+rVV10's own forces, to 0.03 eV/Å unless a doubt says otherwise, by our optimiser, in which a learned potential only chooses the next point. Each energy is then a single point with a search for lower electronic states, magnetic ones included. The values in HSE06-D3(BJ), rev-vdW-DF2, RPBE and ωB97M-V are such single points on r²SCAN+rVV10's structures, and not those methods' own minima or saddles. RPBE has no dispersion term, so can put a state that dispersion binds, as it does a large adsorbed molecule, far too high.", "search": "Each changed surface was searched with the potential PET-MAD-S 1.6, learned from r²SCAN without spin, with D3(BJ) added, in 432 to 672 relaxations from random starts, short hot dynamics, ligands placed anew and hops of anions. Only forms in which every ligand is whole and bonded to the reacting atom, and no other metal atom has moved by over 1.6 Å, were counted. Those counts include a deeper search, from new starts and with more moves of anions, for the starting surface, the surface with 1 CF₃COO on its Al atom and 1 F fewer, the surface with 2 CF₃COO on its Al atom and 2 F fewer and the surface without its Al atom and 3 F. The prepared surface stays the start unless DFT puts another form over 0.1 eV lower. A further search began from a form of the state before that DFT had relaxed. The vacancy was also searched without the limit on moves, which found nothing over 0.1 eV below the given form. More starts were then made from these states' forms and their relatives' (with other ligands, or more or fewer, on this slab or a like one), and most were first relaxed and ranked with a second learned potential. Such a start led DFT to the given form of [the starting surface] and [the surface without its Al atom and 3 F]. This record's counts and times leave out that ranking, and the starts that weren't kept. Molecules' shapes and spins were searched with the learned potential OrbMol-v2. DFT relaxed the lowest one or few of each, and its own lowest is given. A lower form may exist."}, "known_errors": ["This sort missed our check against the temperatures at which chlorosilanes and TiCl₄ begin to etch fluoride powders, which tests only an order. Over 17 cases, the energy of an atom's whole removal from one flat face in r²SCAN+rVV10 put 28 of 38 like pairs (74%) in the measured order, where the mark was 75% and chance gives 50%. Those cases rest on seven slabs, and no other ligand or sort of surface was tested.", "A search with twice the effort and another seed led DFT to a form of one of the changed surfaces over 0.1 eV lower in 11 of 46 repeated cases (by up to 1.33 eV). Those repeats were made without any deeper search. On halides, slabs with 1.5 to 2.1 times the atoms changed 12 cases' energies by 0.076 eV on average (2.1% of their mean size), and by at most 0.22. VASP, on the same structures and where it found the same total moments, changed 26 cases' energies by 0.035 eV on average (1.3% of their mean size), and by at most 0.18. A finer k-mesh changed 24 cases' energies by 0.007 eV on average (0.2% of their mean size), and by at most 0.08.", "With two or more ligands on the atom, one search alone can miss a far lower form. ", "Molecules and crystals passed our check of the changes between like cases, against measured or tabulated enthalpies, which include the vibrations that these energies lack. r²SCAN+rVV10's mean errors, with their shares of the enthalpies' mean size, were 0.17 eV (5%) for 19 sublimations of halides, 0.10 eV (9%) for 13 gaseous dimers and adducts, 0.31 eV (33%) for 9 gas reactions that each exchange two to four F for Cl (half of it from InF₃ alone) and 0.33 eV (35%) for 4 reactions that form gaseous acetylacetonates. In the first two groups its values mostly lie above the enthalpies. On r²SCAN+rVV10's structures the four shares were 4, 8, 50 and 52% in HSE06-D3(BJ); 11, 10, 39 and 46% in rev-vdW-DF2; 43, 42, 41 and 53% in RPBE; 4, 5, 35 and 24% in ωB97M-V.", "Energies are electronic ones, extrapolated to no smearing, with no zero-point, thermal or entropy terms and no spin–orbit coupling. They hold for this slab and coverage, and the slab's size wasn't varied for this case.", "These are differences between minima. No barrier was calculated, nor any decomposition of the ligands, and each gas is the one written molecule, though some would condense or form larger ones."], "values": [{"quantity": "energy to take up the last ligand from its acid", "definition": "[the surface with 1 CF₃COO on its Al atom and 1 F fewer] + CF₃COOH → [the surface with 2 CF₃COO on its Al atom and 2 F fewer] + HF", "eV": {"r²SCAN+rVV10": -0.26, "HSE06-D3(BJ)": -0.29, "rev-vdW-DF2": -0.2, "RPBE": 0.32, "ωB97M-V": -0.32}, "agreement": "The 4 methods with dispersion agree on the sign, and span 0.12 eV, or 46% of r²SCAN+rVV10's value. RPBE, without dispersion, has the opposite sign to r²SCAN+rVV10."}, {"quantity": "energy for the atom to leave with its ligands", "definition": "[the surface with 2 CF₃COO on its Al atom and 2 F fewer] → [the surface without its Al atom and 3 F] + AlF(CF₃COO)₂", "eV": {"r²SCAN+rVV10": 5.42, "HSE06-D3(BJ)": 5.37, "rev-vdW-DF2": 4.83, "RPBE": 3.22, "ωB97M-V": 5.36}, "agreement": "The 4 methods with dispersion agree on the sign, and span 0.59 eV, or 11% of r²SCAN+rVV10's value. RPBE, without dispersion, has the same sign as r²SCAN+rVV10."}, {"quantity": "energy for the atom to leave as its plain halide", "definition": "[the starting surface] → [the surface without its Al atom and 3 F] + AlF₃", "eV": {"r²SCAN+rVV10": 4.46, "HSE06-D3(BJ)": 4.29, "rev-vdW-DF2": 3.89, "RPBE": 2.86, "ωB97M-V": 4.3}, "agreement": "The 4 methods with dispersion agree on the sign, and span 0.57 eV, or 13% of r²SCAN+rVV10's value. RPBE, without dispersion, has the same sign as r²SCAN+rVV10."}, {"quantity": "energy of the whole removal from this site", "definition": "[the starting surface] + 2 CF₃COOH → [the surface without its Al atom and 3 F] + AlF(CF₃COO)₂ + 2 HF", "eV": {"r²SCAN+rVV10": 4.37, "HSE06-D3(BJ)": 4.21, "rev-vdW-DF2": 3.93, "RPBE": 3.08, "ωB97M-V": 4.25}, "agreement": "The 4 methods with dispersion agree on the sign, and span 0.44 eV, or 10% of r²SCAN+rVV10's value. RPBE, without dispersion, has the same sign as r²SCAN+rVV10."}], "states": {"about": "All of these are r²SCAN+rVV10's, unless a key names another method. An atom's number is its place in the cell, and a bonded neighbour is any atom within about 1.3 times the sum of the covalent radii. A slab's gap and edges are those of the whole thin slab at its k-points, surface states and underside included, so they aren't the material's own. Where a molecule has no bound empty level, its LUMO is a state of its box. The dipole is the whole cell's, and is positive where its positive end is on top. Numbers differ from state to state. Positions are those of the reacting atom, its ligands and their bonded neighbours, or of the atoms around a vacancy, with the vacuum along +z.", "each": [{"state": "the starting surface", "formula": "Al₅₆O₇₀F₂₈", "other_starts_relaxed_by_dft_lie_higher_by_eV": [0.2, 0.27, 0.4, 0.97], "bonded_neighbours_Å": {"Al144": "F136 1.73, F149 1.85, F150 1.91, O127 1.89, O125 1.92, O121 1.93"}, "bonds_that_tie_it_to_the_surface_Å": {"Al144": [1.73, 1.85, 1.89, 1.91, 1.92, 1.93]}, "bader_charges_e": {"Al144": 2.62}, "gap_eV": {"r²SCAN+rVV10": 5.84, "HSE06-D3(BJ)": 6.89}, "band_edges_from_the_vacuum_eV": {"r²SCAN+rVV10": {"highest_filled": -8.89, "lowest_empty": -3.05}, "HSE06-D3(BJ)": {"highest_filled": -9.8, "lowest_empty": -2.9}}, "dipole_e_Å": 0.89, "positions_Å": "O121 10.51 3.51 14.92; O125 9.64 1.13 14.73; O127 12.09 1.51 14.76; F136 9.49 2.67 16.96; Al144 10.77 1.96 16.04; F149 10.54 0.27 16.77; F150 12.40 2.51 16.88"}, {"state": "the surface with 1 CF₃COO on its Al atom and 1 F fewer", "formula": "Al₅₆C₂O₇₂F₃₀", "other_starts_relaxed_by_dft_lie_higher_by_eV": [0.28, 0.52, 0.52, 1.52, 1.53, 1.75], "bonded_neighbours_Å": {"Al144": "F136 1.76, F151 1.91, O154 1.86, O127 1.87, O125 1.92, O121 1.93"}, "bonds_that_tie_it_to_the_surface_Å": {"Al144": [1.76, 1.87, 1.91, 1.92, 1.93]}, "ligands'_bonds_to_metal_atoms_Å": ["CF₃COO: O154–Al144 1.86, O160–Al145 1.77"], "rise_from_its_starting_place_Å": 0.05, "bader_charges_e": {"Al144": 2.62, "O154": -1.33, "O160": -1.36, "sum over the ligands": -0.85}, "gap_eV": {"r²SCAN+rVV10": 4.42, "HSE06-D3(BJ)": 5.77}, "dipole_e_Å": 1.14}, {"state": "the surface with 2 CF₃COO on its Al atom and 2 F fewer", "formula": "Al₅₆C₄O₇₄F₃₂", "other_starts_relaxed_by_dft_lie_higher_by_eV": [0.11, 0.11, 0.29, 0.37, 1.33, 1.82], "bonded_neighbours_Å": {"Al144": "F136 1.76, O127 1.86, O121 1.88, O160 1.89, O153 1.90, O125 2.01"}, "bonds_that_tie_it_to_the_surface_Å": {"Al144": [1.76, 1.86, 1.88, 2.01]}, "ligands'_bonds_to_metal_atoms_Å": ["CF₃COO: O153–Al144 1.90, O159–Al145 1.77", "CF₃COO: O160–Al144 1.89, O166–Al143 1.81"], "rise_from_its_starting_place_Å": 0.07, "bader_charges_e": {"Al144": 2.61, "O153": -1.32, "O159": -1.37, "O160": -1.36, "O166": -1.34, "sum over the ligands": -1.73}, "gap_eV": {"r²SCAN+rVV10": 4.63, "HSE06-D3(BJ)": 6.0}, "band_edges_from_the_vacuum_eV": {"r²SCAN+rVV10": {"highest_filled": -8.65, "lowest_empty": -4.01}, "HSE06-D3(BJ)": {"highest_filled": -9.55, "lowest_empty": -3.55}}, "dipole_e_Å": 1.17, "positions_Å": "O121 10.50 3.51 14.88; O125 9.68 1.11 14.86; O127 12.19 1.49 14.97; F136 9.40 2.69 16.91; Al143 9.79 -0.64 15.29; Al144 10.87 2.14 16.11; Al145 13.84 1.32 15.67; O153 11.98 3.23 17.19; C154 13.08 2.95 17.68; C155 13.62 3.80 18.85; F156 12.86 4.86 19.06; F157 13.62 3.03 19.95; F158 14.87 4.18 18.59; O159 13.84 2.00 17.31; O160 11.18 0.82 17.43; C161 10.60 -0.23 17.79; C162 10.89 -0.77 19.20; F163 11.91 -0.13 19.75; F164 9.80 -0.58 19.95; F165 11.15 -2.07 19.14; O166 9.79 -0.88 17.08"}, {"state": "CF₃COOH", "formula": "C₂HO₂F₃", "bonded_neighbours_Å": {"H1": "O2 0.97"}, "bader_charges_e": {"H1": 0.61, "O8": -1.18}}, {"state": "HF", "formula": "HF", "bonded_neighbours_Å": {"H1": "F2 0.92"}, "bader_charges_e": {"H1": 0.72, "F2": -0.72}}, {"state": "the surface without its Al atom and 3 F", "formula": "Al₅₅O₇₀F₂₅", "other_starts_relaxed_by_dft_lie_higher_by_eV": [0.55, 0.56, 0.66, 0.76, 0.76, 0.93], "bonded_neighbours_Å": {"O125": "Al143 1.69, Al119 1.81, Al106 1.92", "O127": "Al144 1.74, Al113 1.78, Al106 1.87", "O121": "Al141 1.74, Al117 1.78, Al106 1.86", "Al141": "F147 1.64, F134 1.88, O133 1.74, O121 1.74", "Al143": "O125 1.69, O120 1.70, O129 1.71", "F148": "Al144 1.64", "Al119": "O133 1.77, O125 1.81, O88 1.90, O101 1.94, O98 2.00, F136 1.81", "F136": "Al119 1.81, Al110 1.83"}, "gap_eV": {"r²SCAN+rVV10": 5.66, "HSE06-D3(BJ)": 6.65}, "dipole_e_Å": 0.97, "positions_Å": "Al119 8.04 1.61 13.92; O121 10.47 3.60 14.77; O125 9.54 1.13 14.81; O127 12.18 1.55 14.78; F136 6.96 0.37 14.67; Al141 8.96 3.99 15.53; Al143 9.84 -0.53 15.00; F148 13.44 2.67 17.14"}, {"state": "AlF(CF₃COO)₂", "formula": "AlC₄O₄F₇", "bonded_neighbours_Å": {"Al1": "F2 1.64, O9 1.88, O10 1.88, O16 1.96, O3 1.96, C11 2.23, C4 2.23"}, "bader_charges_e": {"Al1": 2.59, "F2": -0.87, "O3": -1.28, "O9": -1.31, "O10": -1.31, "O16": -1.28}, "homo_lumo_gap_eV": {"r²SCAN+rVV10": 6.07, "HSE06-D3(BJ)": 7.51}, "positions_Å": "Al1 10.27 7.75 8.96; F2 11.50 7.01 8.17; O3 8.75 6.54 8.72; C4 8.23 7.50 8.11; C5 6.83 7.42 7.49; F6 6.04 8.34 8.05; F7 6.30 6.22 7.67; F8 6.91 7.67 6.18; O9 8.89 8.59 8.01; O10 10.22 7.78 10.84; C11 10.81 8.91 10.79; C12 11.16 9.63 12.10; F13 11.95 8.86 12.84; F14 10.03 9.87 12.78; F15 11.77 10.78 11.86; O16 11.09 9.39 9.67"}, {"state": "AlF₃", "formula": "AlF₃", "bonded_neighbours_Å": {"Al1": "F4 1.63, F3 1.63, F2 1.63"}, "bader_charges_e": {"Al1": 2.6, "F4": -0.87}}]}, "run_times": ["r²SCAN+rVV10 relaxation in our DFT code, with the learned potential PET-MAD choosing the steps, 36 runs (150 to 166 atoms): 53 to 1,650 s each on 16 vCPUs (AMD EPYC, AMD EPYC 9755, Intel Xeon, Intel Xeon 6975P-C).", "r²SCAN+rVV10 single point in our DFT code, with a search for lower electronic states, 34 runs (150 to 166 atoms): 54 to 271 s each on 16 vCPUs (AMD EPYC, AMD EPYC 9755, Intel Xeon, Intel Xeon 6975P-C).", "search for low forms with the learned potential PET-MAD and D3(BJ), 12 runs (150 to 166 atoms): 1,052 to 7,473 s each on 16 vCPUs (AMD EPYC, Intel Xeon).", "search for low forms with the learned potential PET-MAD and D3(BJ), 2 runs (154 atoms): 2,964 to 3,187 s each on 32 vCPUs (AMD EPYC, Intel Xeon).", "rev-vdW-DF2 single point in our DFT code, with a search for lower electronic states, 5 runs (150 to 166 atoms): 95 to 138 s each on 16 vCPUs (AMD EPYC 9755).", "RPBE single point in our DFT code, with a search for lower electronic states, 5 runs (150 to 166 atoms): 54 to 79 s each on 16 vCPUs (AMD EPYC 9755, Intel Xeon, Intel Xeon 6975P-C).", "HSE06-D3(BJ) single point in our DFT code, with a search for lower electronic states, 4 runs (150 to 166 atoms): 13 to 21 s each on one H100.", "ωB97M-V single point in our DFT code, with a search for lower electronic states, 4 runs (150 to 166 atoms): 32 to 36 s each on one H100.", "HSE06-D3(BJ) single point in our DFT code, with a search for lower electronic states (160 atoms): 419 s on 16 vCPUs (Intel Xeon).", "ωB97M-V single point in our DFT code, with a search for lower electronic states (160 atoms): 1,083 s on 16 vCPUs (Intel Xeon).", "search for a molecule's low forms with the learned potential OrbMol-v2, 4 runs (2 to 16 atoms): 16 to 84 s each on 8 vCPUs (AMD EPYC).", "r²SCAN+rVV10 relaxation of a molecule in our DFT code, with the learned potential OrbMol-v2 choosing the steps, 4 runs (2 to 16 atoms): 12 to 33 s each on 16 vCPUs (AMD EPYC).", "r²SCAN+rVV10 single point of a molecule in our DFT code, with a search for lower electronic states, 3 runs (2 to 8 atoms): 29 to 38 s each on 8 vCPUs (AMD EPYC).", "rev-vdW-DF2 single point of a molecule in our DFT code, with a search for lower electronic states, 3 runs (2 to 8 atoms): 18 to 27 s each on 8 vCPUs (AMD EPYC).", "RPBE single point of a molecule in our DFT code, with a search for lower electronic states, 3 runs (2 to 8 atoms): 9 to 14 s each on 8 vCPUs (AMD EPYC).", "HSE06-D3(BJ) single point of a molecule in our DFT code, with a search for lower electronic states (8 atoms): 15 s on one H200.", "ωB97M-V single point of a molecule in our DFT code, with a search for lower electronic states (8 atoms): 19 s on one H200.", "HSE06-D3(BJ) single point of a molecule in our DFT code, with a search for lower electronic states, 2 runs (2 to 4 atoms): 19 to 20 s each on 8 vCPUs (AMD EPYC).", "ωB97M-V single point of a molecule in our DFT code, with a search for lower electronic states, 2 runs (2 to 4 atoms): 63 to 66 s each on 8 vCPUs (AMD EPYC).", "r²SCAN+rVV10 single point of a molecule in our DFT code, with a search for lower electronic states (16 atoms): 55 s on 16 vCPUs (AMD EPYC).", "rev-vdW-DF2 single point of a molecule in our DFT code, with a search for lower electronic states (16 atoms): 49 s on 16 vCPUs (Intel Xeon).", "RPBE single point of a molecule in our DFT code, with a search for lower electronic states (16 atoms): 25 s on 16 vCPUs (AMD EPYC).", "HSE06-D3(BJ) single point of a molecule in our DFT code, with a search for lower electronic states (16 atoms): 80 s on 16 vCPUs (Intel Xeon 6975P-C).", "ωB97M-V single point of a molecule in our DFT code, with a search for lower electronic states (16 atoms): 98 s on 16 vCPUs (AMD EPYC)."]}